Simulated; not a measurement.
{"formula": "ZnSb2O6", "space_group": "P4_2/mnm", "property": "lattice thermal conductivity", "of": {"temperature_K": 300}, "method": {"name": "the phonons' Boltzmann equation with three-phonon, four-phonon and isotope scattering, and wave-like tunnelling between branches, on forces from r²SCAN", "program": "The DFT code, phono3py 4.13 and FourPhonon 1.3, with our own scripts for the force constants", "known_error": "In our test of r²SCAN near 300 K on 44 crystals that are bonded in three dimensions, it lay typically 13% above single crystals' measured values and 50% above polycrystals', and one in ten was off by a factor of 2."}, "notes": ["The crystal is taken as perfectly ordered, and any mixing of its elements on one kind of site, as in a solid solution, would usually lower the conductivity, and greatly if their masses differ widely.", "The conductivity is a mean over directions, for the perfect lattice as it is at 0 K, whether or not that survives to this temperature.", "The force constants were fitted to the forces in 66 randomly displaced supercells, with Born charges found by perturbation theory with r²SCAN.", "The strongest bonds set the cubic forces' share, which says little of a loosely held atom.", "The carriers' medians are weighted by the heat that each mode carries, and that of the free path needn't be the product of the other two. These medians follow whichever modes still carry the heat, so more scattering can raise them.", "Branches are counted from the lowest at each wavevector.", "The phonons' mesh has 405 wavevectors, and a listed mode's share of the heat is that of all its equivalent wavevectors together. The modes nearest Γ also stand for the longer waves that the mesh misses, so their shares, and those of the lowest frequencies, depend on the mesh.", "Tunnelling between branches is in the conductivity, and is left out of the shares of the heat and of the medians.", "The grains' walls are taken to scatter every phonon. The values by axis within one grain have the bulk crystal's tunnelling.", "An element's sites are numbered in the order in which the structure lists them.", "Wavevectors q are in the reciprocal axes of the conventional cell.", "The values leave out spin–orbit coupling.", "The remaining notes are on the crystal's structure and ground state.", "The gap of an oxide of Zn, Cd, In or tetravalent Sn in r²SCAN is often half the real one."], "structure": {"cell": {"a": 4.682, "c": 9.294}, "sites": [["Zn", "2a", 0, 0, 0], ["Sb", "4e", 0, 0, 0.3322], ["O", "4f", 0.3111, 0.3111, 0], ["O", "8j", 0.3007, 0.3007, 0.3267]], "relaxed_in": "r²SCAN", "starting_structure": "a measured one from the Crystallography Open Database"}, "values": {"conductivity_W_per_m_K": 19, "conductivity_by_axis_W_per_m_K": {"a": 19, "b": 19, "c": 20}, "isotopically_pure_conductivity_W_per_m_K": 20, "conductivity_in_100_nm_grains_W_per_m_K": 11, "conductivity_by_axis_within_one_100_nm_grain_W_per_m_K": {"a": 11, "b": 11, "c": 10}, "frequency_below_which_heat_is_carried_in_100_nm_grains_cm-1": {"50%": 110, "90%": 234}, "percent_of_heat_by_the_lowest_three_branches_in_100_nm_grains": 50, "lattice_thermal_diffusivity_mm2_per_s": 7.1, "isochoric_heat_capacity_MJ_per_m3_K": 2.7, "heat_carriers": {"median_free_path_nm": 67, "median_speed_km_per_s": 3.7, "median_lifetime_ps": 16, "percent_of_heat_capacity_that_carries_half_the_heat": 1.2}, "frequency_below_which_heat_is_carried_cm-1": {"50%": 82, "90%": 193}, "percent_of_heat_by_frequency_cm-1": {"0 to 50": 24, "50 to 75": 20, "75 to 100": 18, "100 to 125": 12, "125 to 150": 8, "150 to 175": 6, "175 to 200": 3, "200 to 225": 3, "225 to 250": 2, "over 250": 4}, "percent_of_heat_by_branch": {"1": 30, "2": 19, "3": 19, "4": 3, "5": 5, "6": 4, "7 to 54": 21}, "modes_that_carry_the_most_heat": [{"branch": 3, "at": "q = (1/9, 0, 0)", "equivalent_wavevectors": 4, "frequency_cm-1": 49, "speed_km_per_s": 6.1, "lifetime_ps": 58, "percent_of_heat": 4.4}, {"branch": 3, "at": "q = (1/9, 0, 1/5)", "equivalent_wavevectors": 8, "frequency_cm-1": 74, "speed_km_per_s": 7.0, "lifetime_ps": 25, "percent_of_heat": 4.0}, {"branch": 1, "at": "q = (1/9, 0, 1/5)", "equivalent_wavevectors": 8, "frequency_cm-1": 39, "speed_km_per_s": 3.7, "lifetime_ps": 82, "percent_of_heat": 3.6}, {"branch": 1, "at": "q = (1/9, 0, 0)", "equivalent_wavevectors": 4, "frequency_cm-1": 30, "speed_km_per_s": 3.7, "lifetime_ps": 130, "percent_of_heat": 3.5}, {"branch": 3, "at": "q = (0, 0, 1/5)", "equivalent_wavevectors": 2, "frequency_cm-1": 56, "speed_km_per_s": 7.7, "lifetime_ps": 57, "percent_of_heat": 3.0}, {"branch": 1, "at": "q = (2/9, 1/9, 0)", "equivalent_wavevectors": 8, "frequency_cm-1": 60, "speed_km_per_s": 5.4, "lifetime_ps": 30, "percent_of_heat": 2.2}, {"branch": 2, "at": "q = (1/9, 0, 1/5)", "equivalent_wavevectors": 8, "frequency_cm-1": 49, "speed_km_per_s": 4.6, "lifetime_ps": 31, "percent_of_heat": 2.2}, {"branch": 2, "at": "q = (1/9, 0, 0)", "equivalent_wavevectors": 4, "frequency_cm-1": 42, "speed_km_per_s": 5.2, "lifetime_ps": 41, "percent_of_heat": 2.2}], "heat_capacity_weighted_anharmonic_linewidth_percent_of_frequency": 1.1, "cubic_forces_at_classical_thermal_displacements_percent_of_harmonic": 13, "four_phonon_percent_of_heat_carrying_phonons_scattering": 6, "tunnelling_percent_of_conductivity": 2}, "ground_state": {"method": "r²SCAN", "program": "dft", "energy_above_hull_meV_per_atom": 0, "magnetic_order": "none"}, "notes_on_the_results": {"notes": ["The conductivity would be 7% higher without four-phonon scattering, and 1% higher in the relaxation-time approximation.", "Our own correction for the longest sound waves, which phono3py's mesh samples poorly, gives 13% of the conductivity.", "Tunnelling isn't calculated again for the mean values without four-phonon scattering, with one isotope of each element and in grains, but is held at 0.36 W/(m K).", "By the fitted force constants, the lowest optical mode at Γ is 107 cm⁻¹, moving the atoms mostly perpendicular to c, with 87% of its kinetic energy on Sb and 13% on O (12% on O2); and the lowest mode of the waves that double the cell, at Z, is 63 cm⁻¹, moving the atoms mostly perpendicular to c, with 58% of its kinetic energy on Sb, 24% on Zn and 18% on O (14% on O2).", "A separate calculation of its harmonic spectrum, by frozen waves, found no imaginary mode at its own wavevectors."]}, "run_times": {"this_property": ["Drawing of randomly displaced supercells: 2 s on 4 vCPUs (AMD EPYC).", "r²SCAN single point, 70 runs: from 9 s (54 atoms, 12 k-points) to 63 s (90 atoms, 3×3×3 k-mesh) on 16 vCPUs (AMD EPYC), summing to 21 min.", "r²SCAN DFPT permittivity and Born charges with their ground state (18 atoms, 64 k-points, further k-points of its own for the field's response): 34 s on 16 vCPUs (AMD EPYC).", "phono3py and FourPhonon, phonon Boltzmann transport with three-phonon scattering and randomly sampled four-phonon processes, after a fit of force constants to given forces (18 atoms, 405 three-phonon q-points): 2.7 min on 16 vCPUs (Intel Xeon).", "Together these used 6.5 vCPU-hours."]}}